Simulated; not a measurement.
{"formula": "Ba2MnTaO6", "space_group": "I4/mmm", "property": "phonon spectrum", "method": {"name": "harmonic phonons by finite displacements in r²SCAN+U", "program": "The DFT code for the forces and phonopy 4.13 for the interpolation, with our own scripts for the force constants and sums", "known_error": "In our tests of r²SCAN on magnetic insulators, mostly with a U, the highest optical frequency at Γ, without any longitudinal shift, was typically 1% from the measured one and at worst 35% (17 crystals), and the entropy, which lacks the spins' part, up to 22% too low (4)."}, "notes": ["The force constants are from frozen waves at 5 distinct wavevectors, on a superlattice that is at least 11 Å across.", "Its magnetic state has less symmetry than its space group, as has any distortion that comes with it, which can split modes, and where it makes two kinds of one named point, the softer is listed.", "The LO–TO splitting is from Born charges and ε∞ found by perturbation theory with PBEsol+U, on the crystal as relaxed in PBEsol+U, with a U of 3.9 eV on Mn, so the longitudinal modes and the highest frequency are less sure than the rest.", "The sums over the modes are given whether or not the crystal survives to each temperature, and leave out anharmonicity, thermal expansion and the spins' part.", "An instability between the calculated wavevectors could be missed, as could a weak one to a uniform strain.", "The Debye temperature is that of a Debye spectrum with the same mean frequency, and can lie far from the usual one, which rests on the sound waves.", "The dispersion's lines are in the reciprocal axes of the conventional cell, and run from Γ up to the wave that doubles the primitive cell. A point with * is interpolated, which is least sure for the lowest branches, and can make a real mode imaginary. At ζ = 0 the longitudinal modes have their shift for that direction. The moments make some equivalent directions unlike. Each line is only one of those, and its indices don't say which.", "Wavevectors q are in the reciprocal axes of the conventional cell.", "The values leave out spin–orbit coupling.", "The remaining notes are on the crystal's structure and ground state.", "In our tests on oxides, the gap in r²SCAN with a U missed measured ones by 0.5 eV on average, and was about as often too wide as too narrow.", "r²SCAN+U can choose the wrong magnetic order, or give one to a crystal that really has none."], "caution": "The crystal's structure or ground state is in some doubt; see the notes after the results.", "values": {"has_imaginary_modes": false, "highest_frequency_cm-1": 802, "optical_frequencies_at_gamma_cm-1": [111, 121, 121, 127, 133, 136, 136, 157, 158, 174, 234, 235, 262, 273, 273, 290, 351, 351, 396, 396, 425, 512, 518, 535, 536, 545, 802], "frequencies_at_zone_boundary_cm-1": {"q = (1/2, 0, 1/2)": [79, 88, 96, 98, 108, 113, 146, 159, 167, 179, 202, 208, 231, 238, 248, 285, 291, 304, 340, 357, 379, 391, 422, 450, 461, 489, 565, 577, 719, 791], "q = (1/2, 1/2, 0)": [80, 82, 98, 98, 99, 138, 138, 148, 152, 163, 177, 250, 256, 262, 276, 278, 316, 322, 334, 338, 365, 393, 447, 453, 501, 507, 518, 536, 725, 765], "q = (0, 0, 1)": [90, 90, 95, 100, 100, 121, 133, 133, 144, 145, 167, 252, 253, 258, 259, 288, 288, 288, 358, 358, 368, 368, 400, 453, 516, 525, 525, 536, 674, 789]}, "dispersion_cm-1": {"(ζ, 0, 0)": {"ζ = 0": [0, 0, 0, 111, 121, 121, 127, 133, 136, 138, 157, 158, 174, 234, 262, 273, 273, 290, 327, 351, 396, 396, 419, 425, 512, 518, 535, 545, 688, 802], "ζ = 1/2*": [82, 84, 91, 96, 112, 126, 146, 151, 160, 179, 199, 204, 238, 247, 258, 279, 280, 319, 332, 343, 382, 395, 425, 443, 461, 514, 538, 577, 727, 791], "ζ = 1": [90, 90, 95, 100, 100, 121, 133, 133, 144, 145, 167, 252, 253, 258, 259, 288, 288, 288, 358, 358, 368, 368, 400, 453, 516, 525, 525, 536, 674, 789]}, "(ζ, ζ, 0)": {"ζ = 0": [0, 0, 0, 111, 121, 121, 127, 133, 136, 138, 157, 158, 174, 234, 262, 273, 273, 290, 327, 351, 396, 396, 419, 425, 512, 518, 536, 545, 688, 802], "ζ = 1/4*": [71, 74, 101, 107, 112, 113, 139, 142, 148, 163, 166, 198, 234, 250, 263, 269, 296, 306, 307, 343, 389, 416, 422, 437, 495, 511, 531, 545, 719, 794], "ζ = 1/2": [80, 82, 98, 98, 99, 138, 138, 148, 152, 164, 176, 250, 256, 263, 274, 278, 316, 322, 334, 338, 365, 393, 447, 453, 501, 507, 518, 536, 725, 765]}, "(0, 0, ζ)": {"ζ = 0": [0, 0, 0, 111, 121, 121, 127, 136, 136, 148, 157, 158, 221, 234, 235, 262, 273, 273, 351, 351, 396, 396, 424, 425, 512, 535, 536, 545, 636, 802], "ζ = 1/2*": [59, 59, 82, 103, 113, 113, 136, 136, 136, 150, 196, 198, 198, 261, 262, 273, 274, 275, 350, 350, 388, 389, 413, 439, 514, 531, 531, 537, 658, 795], "ζ = 1": [90, 90, 95, 100, 100, 121, 133, 133, 144, 145, 167, 252, 253, 258, 259, 288, 288, 288, 358, 358, 368, 368, 400, 453, 516, 525, 525, 536, 674, 789]}}, "density_of_states": {"bin_width_cm-1": 50, "percent_of_modes": [0, 11, 14, 11, 8, 12, 8, 7, 7, 5, 6, 4, 0, 1, 3, 3, 0]}, "mean_frequency_cm-1": 304, "mean_frequency_by_element_cm-1": {"Ba": 114, "Mn": 266, "Ta": 179, "O": 395}, "debye_temperature_of_the_mean_frequency_K": 584, "widest_gap_cm-1": 59, "branch_groups": [{"branches": 24, "range_cm-1": [0, 453], "kinetic_energy_percent": {"O": 51, "Ba": 25, "Ta": 12, "Mn": 12}}, {"branches": 4, "range_cm-1": [461, 577], "kinetic_energy_percent": {"O": 96}}, {"branches": 1, "range_cm-1": [636, 729], "kinetic_energy_percent": {"O": 96}}, {"branches": 1, "range_cm-1": [761, 802], "kinetic_energy_percent": {"O": 98}}], "zero_point_energy_meV_per_atom": 56.6, "vibrational_free_energy_meV_per_atom": {"50 K": 56, "100 K": 54, "200 K": 43, "298 K": 23, "600 K": -75, "1000 K": -262}, "vibrational_entropy_J_per_K_mol_atoms": {"50 K": 1.7, "100 K": 6.2, "200 K": 15.5, "298 K": 23.0, "600 K": 38.5, "1000 K": 50.8}, "isochoric_heat_capacity_J_per_K_mol_atoms": {"50 K": 3.9, "100 K": 9.7, "200 K": 17.0, "298 K": 20.3, "600 K": 23.5, "1000 K": 24.4}, "isochoric_specific_heat_at_298_K_J_per_g_K": 0.335, "mean_on_site_force_constant_N_per_m": {"Ba": 119, "Mn": 273, "Ta": 460, "O": 175}, "rms_displacement_along_one_axis_at_298_K_Å": {"Ba": 0.074, "Mn": 0.065, "Ta": 0.054, "O": 0.081}, "rms_displacement_along_one_axis_at_0_K_Å": {"Ba": 0.034, "Mn": 0.038, "Ta": 0.026, "O": 0.057}, "rms_displacement_by_axis_at_298_K_Å": {"Ba": {"c": 0.078, "perpendicular to c": 0.072}, "Mn": {"c": 0.085, "perpendicular to c": 0.052}, "Ta": {"c": 0.055, "perpendicular to c": 0.053}, "O": {"c": 0.087, "perpendicular to c": 0.078}}}, "structure": {"cell": {"a": 5.592, "c": 8.615}, "sites": [["Ba", "4d", 0, 0.5, 0.25], ["Mn", "2a", 0, 0, 0], ["Ta", "2b", 0, 0, 0.5], ["O", "4e", 0, 0, 0.2712], ["O", "8h", 0.2462, 0.2462, 0]], "relaxed_in": "r²SCAN+U (U = 1.7 eV on Mn)", "starting_structure": "a calculated one from the Materials Project"}, "ground_state": {"method": "r²SCAN+U", "program": "dft", "energy_above_hull_meV_per_atom": 2, "magnetic_order": "antiferromagnetic"}, "notes_on_the_results": {"notes": ["The optical frequencies at Γ are without the shift of the longitudinal modes, which takes none above the highest.", "The zone's boundary is listed only where a wave doubles the cell. The softest mode there has 70% of its kinetic energy on Ba and 25% on Ta, and moves the atoms mostly along c. Ba moves furthest.", "The forces are those of its calculated antiferromagnetic order at 0 K.", "The remaining notes are on the crystal's structure and ground state.", "In rougher runs, whose k-points may differ, another magnetic order lies only 1.7 meV per Mn above the one that is given, and has a gap in r²SCAN+U that is about 0.8 eV wider."]}, "run_times": {"this_property": ["r²SCAN+U single point, 47 runs (spin-polarised): from 16 s (20 atoms, 108 k-points) to 71 s (40 atoms, 54 k-points) on 16 vCPUs (AMD EPYC), summing to 29 min.", "PBEsol+U single point, 5 runs (20 atoms, spin-polarised): from 9 s (32 k-points, light settings) to 22 s (150 k-points) on 4 vCPUs (AMD EPYC), summing to 70 s.", "PBEsol+U single point (20 atoms, 256 k-points, spin-polarised): 15 s on 16 vCPUs (AMD EPYC).", "PBEsol+U search for the lowest filling of the orbitals, 2 runs (20 atoms, 8 k-points, spin-polarised, light settings): 5 to 6 s each on 4 vCPUs (AMD EPYC).", "PBEsol+U relaxation (20 atoms, 72 k-points, spin-polarised, 6 steps): 13 s on 16 vCPUs (AMD EPYC).", "PBEsol+U single point with band energies, 3 runs (20 atoms, 150 k-points, spin-polarised): from 11 s (bands at 7 k-points) to 22 s (bands at 110 k-points) on 16 vCPUs (AMD EPYC), summing to 45 s.", "PBEsol+U DFPT permittivity and Born charges with their ground state (20 atoms, 96 k-points, further k-points of its own for the field's response, spin-polarised): 49 s on 16 vCPUs (AMD EPYC).", "phonopy, phonon spectrum and thermal properties from given force constants (10 atoms): 4 s on 4 vCPUs (AMD EPYC).", "phonopy, phonon density of states from given force constants (10 atoms): 2 s on 4 vCPUs (AMD EPYC).", "phonopy, phonon dispersion from given force constants (10 atoms): 2 s on 4 vCPUs (AMD EPYC).", "Together these used 8.3 vCPU-hours."]}}